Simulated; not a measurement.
{"formula": "SrIrF6·2H2O", "space_group": "P2_1/c", "property": "Mössbauer parameters", "of": {"nucleus": "193Ir"}, "method": {"name": "r²SCAN", "program": "dft", "known_error": "These runs use the DFT code's usual PAW data, as the ground state did."}, "notes": ["The hyperfine field rests on the calculated magnetic order, leaves out its orbital and dipolar parts, which can be as large, and isn't given as a value. It has hardly been tested at this nucleus, and may be several times off.", "Spin–orbit coupling is left out, which can move the gradients at and beside Ir. In our tests it moved some heavy elements' by next to nothing, and Bi's in Bi₂Se₃ by over half.", "The gradients are those of the magnetic state, whose order, uneven filling of the orbitals or slight distortion can give a site a gradient or an asymmetry that the structure's symmetry forbids.", "The gradient at Ir depends on how its open d shell is filled, which spin–orbit coupling, left out here, can change. In our tests on four salts of Fe with nearly degenerate d orbitals, the splittings were mostly 1.6 to 3 times too large.", "The remaining notes are on the crystal's structure and ground state.", "The magnetic orders were compared without spin–orbit coupling, which is strong on Ir, and can change which is lowest.", "r²SCAN can choose the wrong magnetic order, or give one to a crystal that really has none."], "caution": "The crystal's structure or ground state is in some doubt; see the notes after the results.", "values": {"sites": {"Ir": {"isomer_shift_mm_per_s": -1.7, "quadrupole_splitting_mm_per_s": -6.63, "Vzz_1e21_V_per_m2": -43.0, "asymmetry": 0.05, "Vzz_axis": "towards a neighbouring F", "contact_hyperfine_field_T": null}}}, "structure": {"cell": {"a": 6.024, "b": 9.692, "c": 11.803, "beta": 110.34}, "sites": [["Sr", "4e", 0.2362, 0.178, 0.0521], ["Ir", "4e", 0.1349, 0.5387, 0.2286], ["O", "4e", 0.192, 0.5878, 0.5888], ["O", "4e", 0.4336, 0.7023, 0.0109], ["H", "4e", 0.2128, 0.601, 0.6741], ["H", "4e", 0.2974, 0.6538, 0.5704], ["H", "4e", 0.3227, 0.6502, 0.9438], ["H", "4e", 0.5311, 0.1444, 0.4183], ["F", "4e", 0.0111, 0.1637, 0.1912], ["F", "4e", -0.0145, 0.6318, 0.0785], ["F", "4e", 0.1591, 0.5716, 0.8089], ["F", "4e", 0.2897, 0.0504, 0.8825], ["F", "4e", 0.2876, 0.0889, 0.6553], ["F", "4e", 0.4232, 0.6544, 0.2613]], "relaxed_in": "r²SCAN", "starting_structure": "a measured one from the Crystallography Open Database"}, "ground_state": {"method": "r²SCAN", "program": "dft", "energy_above_hull_meV_per_atom": 96, "magnetic_order": "ferromagnetic", "kind_of_order_is_decided_in_this_method": false}, "notes_on_the_results": {"notes": ["The parameters are for atoms at rest. Velocities are for the γ ray of 73 keV. The splitting has the sign of eQVzz, for the ground level's tabulated quadrupole moment Q of +751 mb (Stone, IAEA, INDC(NDS)-0833, 2021).", "At Ir the calculation gives a contact hyperfine field of −48.6 T, counted as positive along the crystal's net spin moment.", "By Löwdin's projections in the DFT code, Ir's d orbitals hold 6.71 electrons, and dxy + dx²−y² − (dxz + dyz)/2 − dz² is −0.69, with z along the axis of Vzz. These counts move charge from anions to cations, so they compare only between sites with like neighbours, and to about 0.03 electron. A positive imbalance makes Vzz more positive, but uneven p orbitals, which aren't counted, often outweigh it.", "The isomer shift is against Ir metal, from the density at the nucleus by a straight line that is fitted to the measured shifts of 7 sites. So few sites make the known error itself unsure, and five of them are complex ions, which we calculated in salts of our own choice.", "The remaining notes are on the crystal's structure and ground state.", "Learned potentials relaxed some other structures of this formula and put them higher, and DFT didn't calculate them, so one may still be lower.", "The magnetic order is undecided, since the lowest states are too close to rank with confidence.", "Without a U, the gap in r²SCAN of a compound with moments on an open d shell can be several times too narrow.", "We don't give the band gap with spin–orbit coupling, which is in doubt."]}, "run_times": {"this_property": ["r²SCAN single point with electric field gradients (56 atoms, 72 k-points, spin-polarised): 84 s on 16 vCPUs (Intel Xeon).", "r²SCAN single point (56 atoms, 72 k-points, spin-polarised): 2.7 min on 16 vCPUs (AMD EPYC).", "Together these used 65 vCPU-minutes."]}}